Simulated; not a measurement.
{"formula": "BaPbAl4O8", "space_group": "Imm2", "property": "spin–orbit splittings at the band edges", "method": {"name": "r²SCAN with spin–orbit coupling", "program": "dft", "known_error": "In our tests on 11 semiconductors with no atom heavier than tellurium, r²SCAN's split-off energies were typically 5% under the measured ones (in Carrier and Wei, arXiv:cond-mat/0403409), while its gaps are usually too narrow, and its spin splittings have had only one test against measurement (Sakano et al., arXiv:1205.3005)."}, "notes": ["The bands, and so the gap, were made self-consistent with spin–orbit coupling, with no atom moved.", "Coordinates of k are in the reciprocal axes of the conventional cell.", "The remaining notes are on the crystal's structure and ground state.", "The gap in r²SCAN is typically 20 to 30% too narrow, by our tests.", "With spin–orbit coupling a gap in r²SCAN is usually too narrow, so it needn't be nearer the real one than the gap without."], "structure": {"cell": {"a": 8.387, "b": 9.204, "c": 5.088}, "sites": [["Ba", "2a", 0, 0, 0], ["Pb", "2b", 0, 0.5, 0.4438], ["Al", "8e", 0.2031, 0.335, 0.9668], ["O", "4c", 0.211, 0, 0.5719], ["O", "4d", 0, 0.3342, 0.0495], ["O", "8e", 0.2229, 0.3204, 0.6243]], "relaxed_in": "r²SCAN", "starting_structure": "a calculated one, made by putting other elements into a structure from the Materials Project or the Crystallography Open Database and relaxing it with the learned potential PET-OMat"}, "values": {"r²SCAN_gap_without_the_coupling_eV": 4.87, "r²SCAN_gap_with_the_coupling_eV": 4.36, "valence_top_at": "near k = (0, 0.58, 0)", "conduction_bottom_at": "near k = (0.83, 0, 0)", "valence_spin_splitting_meV": 5, "conduction_spin_splitting_meV": 23, "conduction_spin_splitting_coefficient_α_eV_Å": 0.11}, "ground_state": {"method": "r²SCAN", "program": "dft", "energy_above_hull_meV_per_atom": 17, "magnetic_order": "none"}, "notes_on_the_results": {"notes": ["Without the coupling, neither edge is a threefold level that lies clear of the other bands, so no split-off energy is given.", "Spins at the valence edge: the band's two branches lie 4.6 meV apart. The edge is a valley away from the k-points at which time reversal makes them meet, so it has no linear coefficient.", "Spins at the conduction edge: the band's two branches lie 23 meV apart. The edge lies 0.125 Å⁻¹ from the zone-boundary point k = (0, 1, 0), where time reversal makes them meet, and 5.8 meV lower than the band there. Near that point they part by 2αk, with a linear coefficient α of 0.11 eV Å along [1 0 0], under 0.05 along [0 1 0], and next to nothing at right angles to both. The spins keep mostly to one axis, along [0 1 0]. Their component along it makes up 92% of their squared length, with each direction of k weighted by its splitting squared. But the spin–orbit field that splits the branches keeps less to one axis than the spins do, since they follow it more fully along some axes than along others. The field's share, which is the largest α² over the sum of α² along α's three principal axes, is 89%, and counts as the overall share. Rashba's pattern makes up 77% of the spins' squared length, with the same weights."]}, "run_times": {"this_property": ["r²SCAN+SOC single point with band energies (14 atoms, 45 k-points, with a search for the band edges over many further k-points): 24 s on 16 vCPUs (AMD EPYC)."]}}